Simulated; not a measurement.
{"formula": "Tl2Pt3SnS6", "space_group": "P-3m1", "property": "effective masses", "method": {"name": "r²SCAN without spin–orbit coupling or phonons, as the bare bands' conductivity masses, averaged over each edge's carriers at 300 K", "program": "The DFT code and BoltzTraP2 26.3.1", "known_error": "In our tests against HSE06 with spin–orbit coupling, r²SCAN's mean masses were 8% off for the electrons of 12 semiconductors and 13% off for the holes of nine, which were mostly too light."}, "notes": ["A carrier's mass is the harmonic mean over directions.", "The distance to the next band is the least at one k-point, among the states within 0.1 eV of the edge.", "Spin–orbit coupling on its heavy atoms can change the masses markedly.", "Coordinates of k are in the reciprocal axes of the conventional cell.", "The remaining notes are on the crystal's structure and ground state.", "The gap in r²SCAN is typically 20 to 30% too narrow, by our tests."], "caution": "Some of these results are doubtful; see the notes after them.", "values": {"electron_mass_mₑ": 0.41, "electron_masses_by_direction_mₑ": {"in the ab plane": 0.35, "along c": 0.63}, "electron_density_of_states_mass_mₑ": 0.66, "effective_density_of_conduction_states_at_300_K_per_cm3": 1.3e+19, "conduction_bottom_at": "H", "distance_to_the_next_conduction_band_eV": 0.98, "hole_mass_mₑ": 1.7, "hole_masses_by_direction_mₑ": {"in the ab plane": 2.6, "along c": 1.0}, "hole_density_of_states_mass_mₑ": 9.2, "effective_density_of_valence_states_at_300_K_per_cm3": 7e+20, "valence_top_at": "near k = (0, 0.27, 0.31)", "distance_to_the_next_valence_band_eV": 0.0}, "structure": {"cell": {"a": 7.273, "c": 6.17}, "sites": [["Tl", "2d", "1/3", "2/3", 0.3702], ["Pt", "3e", 0.5, 0, 0], ["Sn", "1a", 0, 0, 0], ["S", "6i", 0.1803, 0.8197, 0.8029]], "relaxed_in": "r²SCAN", "starting_structure": "a calculated one, made by putting other elements into a structure from the Materials Project or the Crystallography Open Database and relaxing it with the learned potential PET-OMat"}, "ground_state": {"method": "r²SCAN", "program": "dft", "energy_above_hull_meV_per_atom": 0, "magnetic_order": "none"}, "notes_on_the_results": {"notes": ["The valence band comes within 0.02 eV of its top at M too.", "HSE06 puts the valence top near k = (0.5, 0, 0.2), so the holes' masses may differ from these."]}, "run_times": {"this_property": ["r²SCAN single point with band energies, 2 runs (12 atoms, 48 k-points): 14 s (bands at 1 k-point) and 20 s (bands at 31 k-points) on 4 vCPUs (Intel Xeon).", "r²SCAN single point with band energies, 5 runs (12 atoms, 48 k-points): from 14 s (bands at 259 k-points) to 25 s (bands at 320 k-points) on 16 vCPUs (Intel Xeon), summing to 1.7 min.", "BoltzTraP2, band interpolation and Boltzmann transport (12 atoms, 4 bands, 543 irreducible k-points): 22 s on 4 vCPUs (Intel Xeon).", "Together these used 30 vCPU-minutes."]}}